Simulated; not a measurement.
{"formula": "FeGeS", "space_group": "P2_1/c", "property": "Mössbauer parameters", "of": {"nucleus": "57Fe"}, "method": {"name": "r²SCAN", "program": "dft", "known_error": "In our tests its isomer shifts missed 37 measured ones by 0.07 mm/s on average, and its splittings were typically a quarter off, but far more in FeSi, FeP and FeSe and where d orbitals are nearly degenerate."}, "notes": ["The parameters are for atoms at rest. Velocities are for the γ ray of 14.41 keV. The splitting has the sign of eQVzz, for the excited level's tabulated quadrupole moment Q of +160 mb (Stone, IAEA, INDC(NDS)-0833, 2021).", "The isomer shift is against α-iron, at room temperature, from the density at the nucleus by a straight line that is fitted to the measured shifts of 37 sites.", "Where the asymmetry is near 1, the signs and Vzz's axis say little."], "values": {"sites": {"Fe": {"isomer_shift_mm_per_s": 0.29, "quadrupole_splitting_mm_per_s": 1.68, "Vzz_1e21_V_per_m2": 8.74, "asymmetry": 0.99}}}, "structure": {"cell": {"a": 5.644, "b": 5.826, "c": 5.816, "beta": 118.6}, "sites": [["Fe", "4e", 0.2299, 0.0118, 0.4905], ["Ge", "4e", 0.3398, 0.6491, 0.6786], ["S", "4e", 0.1583, 0.1249, 0.8181]], "relaxed_in": "r²SCAN", "starting_structure": "a calculated one from the Alexandria database"}, "ground_state": {"method": "r²SCAN", "program": "dft", "energy_above_hull_meV_per_atom": 185, "magnetic_order": "none"}, "notes_on_the_results": {"notes": ["At Fe the asymmetry is so near 1 that the quadrupole splitting and Vzz have no sign.", "By Löwdin's projections, Fe's d orbitals hold 7.05 electrons, and dxy + dx²−y² − (dxz + dyz)/2 − dz² is −0.30, with z along the axis of Vzz. These counts move charge from anions to cations, so they compare only between sites with like neighbours, and to about 0.03 electron. A positive imbalance makes Vzz more positive, but uneven p orbitals, which aren't counted, often outweigh it.", "The remaining notes are on the crystal's structure and ground state.", "At its size, the gap in r²SCAN is typically 20 to 40% too narrow, by our tests, and can be under half the real one."]}, "run_times": {"this_property": ["r²SCAN single point with electric field gradients (12 atoms, 240 k-points): 19 s on 4 vCPUs (AMD EPYC).", "r²SCAN single point (12 atoms, 240 k-points): 27 s on 4 vCPUs (AMD EPYC).", "Together these used 3.1 vCPU-minutes."]}}